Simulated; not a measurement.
{"film": "amorphous Ga–Zn oxide (Ga:Zn = 1:1)", "defect": "one added H", "method": "Plane-wave PAW DFT in VASP 6.6.1, with the potentials In_d, Ga_d_GW, Zn, O and H, at 450 eV, in a periodic amorphous cell of about 72 metal atoms, made self-consistent at the one k-point (¼, ¼, ¼). Each run begins with a rough one in PBEsol, which in a charged cell gives a BRMIX warning, as it starts from neutral atoms. Every run is a single point at a structure that r²SCAN relaxed in our DFT code, in a cell that a learned potential had quenched. A defect's structure is a minimum from a search about one site. It needn't be the lowest there, nor its charge the stable one. The cell has one defect for about 100 O, and a uniform background cancels any charge. Its O are matched to the perfect film's by the least movement, which also names any vacant site, and a distance from the defect is from the nearest of that site and its H. r²SCAN and LAK are meta-GGAs, and HSE06 is a screened hybrid. A quadrupole coupling, as NMR sees it, is C_Q = eQV_zz/h, where V_zz is the largest principal value in size of the electric field gradient at the nucleus, with the atoms at rest and no spin. η is that tensor's asymmetry, from 0 to 1, and near 1 the sign of C_Q means little. Q is 2.85783 for ²H, −25.58 for ¹⁷O, 772 for ¹¹⁵In, 107 for ⁷¹Ga and 122 for ⁶⁷Zn, in mb (Pyykkö, Mol. Phys. 116, 1328, 2018), the last good to 8%. The cores are frozen, so their polarisation is left out. The atoms described are any H, any hydroxyl's O, the nearest metal to any H on metal and, where electrons are trapped, the nearby metal or pair of metals whose spheres gain most s electrons in r²SCAN. Beside an H, those must also match the metals that hold the electrons in our DFT code. If that leaves no O or no metal, the most changed one is added, which is that within 4 Å whose 1s level the defect moves most, up or down. In, Ga and Zn count as bonded to O within 2.65, 2.35 and 2.5 Å, and to H within 2.45, 2.2 and 2.25, and H to O within 1.3.", "film's_making": "The film is modelled by 8 cubic, periodic and stoichiometric cells of 162 atoms, with no surface and no hydrogen of their own. A learned potential cooled each from a melt, at 10 K/ps from 1,900 to 700 K, at no pressure. r²SCAN relaxed the cells to zero pressure, though a cube keeps a shear stress of about 1 GPa, and aged them: it put a vacancy (neutral, and +2) or a proton at each O, or a hydride beside each metal atom, relaxed, undid that and relaxed again, and kept any form that was over 0.04 eV lower with no O–O or metal–metal bond. A wider search can still find lower ones. A sputtered or ALD film isn't made so, and its structure may differ.", "known_errors": "Against PySCF's r²SCAN with all electrons in 11 small molecules, the gradients at In, Ga and Zn were on average 10 to 12% too small with the usual potentials, and 2 to 4% with semicore ones, which free the next s and p shells. With either they were about 4% too small at O, and 3% too large at H. In four cells of amorphous InGaZnO₄, semicore potentials raised In's by 10%, Ga's by 9% and Zn's by 4%. No value here is corrected for that. In five defects' cells with the usual potentials, a cutoff of 600 eV or four k-points moved an element's in r²SCAN by under 1% on average. No larger cell was tried, and no second code has repeated a film.", "lab_check": "Against seven measured couplings of Zn, Ga and O in crystalline oxides and hydroxides, r²SCAN's median miss was 20%, which misses our bar of 15%, LAK's 20% and HSE06's 18%. r²SCAN's were 20 to 26% too small at three Ga, 43% at the one Zn, and up to 17% too large at three O. With semicore potentials, which we tried afterwards, its median miss was 18%. We found none at In or H, or in a film.", "series": "Quadrupole couplings: added H atoms in amorphous Ga–Zn oxide (Ga:Zn = 1:1)", "cell": {"name": "cell 5, site 85", "atoms_with_no_defect": "Ga36 Zn36 O90", "side_Å": 12.7, "film's_density_g/cm³": 5.17}, "charge": "−1", "hydrogen_is": "H on metal", "atoms_within_4_Å_of_the_defect_or_described_below,_by_their_numbers_in_this_cell,_xyz_in_Å": "H 162: 0.00 0.00 0.00; Zn 54: -0.44 0.23 -1.60; Zn 39: 1.64 0.54 0.00; O 131: 1.60 -0.61 -1.85; O 137: -0.05 2.24 1.31; Ga 25: -1.75 1.83 0.64; O 123: -1.72 1.80 -1.18; O 90: 1.92 0.32 1.97; O 122: -2.66 0.38 1.26; Ga 28: 1.66 -2.26 -1.06; O 146: -1.62 -0.97 -2.50; O 104: 1.82 -2.42 0.84; O 85: 0.05 -3.10 -0.94; O 103: 2.21 2.09 -1.18; Zn 58: -0.11 -3.28 0.97; O 125: -1.16 -2.27 2.30; Zn 61: -1.91 -0.38 2.84; Ga 14: 2.22 -1.42 2.37; O 91: 0.02 1.78 -3.16; Ga 21: 0.05 1.93 3.12; Zn 50: 1.31 3.43 0.29; O 126: -0.36 0.29 3.78; O 113: 3.87 0.10 -0.26; Ga 34: -3.05 -1.80 -1.74", "about_this_form": ["This form is a minimum in r²SCAN, but not in HSE06. Relaxing it in HSE06 in our DFT code led to another structure, with a move of 0.6 Å. All values here, HSE06's included, are at r²SCAN's structure.", "This form came from a search for H on metal, which usually isn't the lowest at this charge: in r²SCAN a hydroxyl beside a metal–metal bond is often lower."], "nuclei": [{"nucleus": "²H of atom 162", "is": "an H on metal", "neighbours_(and_how_many_O_each_metal_has)": "Zn at 1.68 Å (4 O), Zn at 1.73 Å (4 O); nearest O at 2.52 and 2.59 Å", "C_Q_MHz": {"r²SCAN": -0.036, "LAK": -0.036, "HSE06": -0.037}, "η": {"r²SCAN": 0.94, "LAK": 0.96, "HSE06": 0.93}}, {"nucleus": "¹⁷O of atom 137", "is": "the most changed O within 4 Å", "neighbours_(and_how_many_O_each_metal_has)": "Ga at 1.85 Å (4 O), Ga at 1.87 Å (4 O), Zn at 2.07 Å (5 O)", "from_the_defect_Å": 2.59, "in_the_perfect_film": "Ga at 1.88 Å (4 O), Ga at 1.88 Å (4 O), Zn at 2.20 Å (6 O), Zn at 2.26 Å (5 O)", "moved_from_there_Å": 0.35, "in_the_perfect_film_in_r²SCAN": {"C_Q_MHz": 4.15, "η": 0.09}, "C_Q_MHz": {"r²SCAN": 5.6, "LAK": 5.36, "HSE06": 5.72}, "η": {"r²SCAN": 0.04, "LAK": 0.04, "HSE06": 0.03}}, {"nucleus": "⁶⁷Zn of atom 54", "is": "the nearest metal to an H on metal", "neighbours": "O at 1.91, 2.07, 2.21 and 2.24 Å; H at 1.68 Å; nearest metal Zn at 2.64 Å", "from_the_defect_Å": 1.68, "in_the_perfect_film": "O at 1.90, 1.91, 1.96 and 2.16 Å; nearest metal Ga at 2.88 Å", "moved_from_there_Å": 0.2, "in_the_perfect_film_in_r²SCAN": {"C_Q_MHz": 30.3, "η": 0.29}, "C_Q_MHz": {"r²SCAN": -17.6, "LAK": -18.0, "HSE06": -18.7}, "η": {"r²SCAN": 0.96, "LAK": 0.96, "HSE06": 0.9}}], "other_atoms_within_4_Å": {"columns": "the atom (and its neighbours), its distance from the defect in Å, C_Q in MHz in the perfect film in r²SCAN, the same here in r²SCAN, LAK and HSE06, and η here in r²SCAN", "rows": ["Zn 39 (4 O and 1 H, was 5 O) 1.73 -21.5 22.1 22.8 22.7 0.25", "O 131 (GaZn3, was GaZn2) 2.52 -3.87 2.46 2.34 2.53 0.78", "Ga 25 (4 O) 2.61 9.4 9.6 9.7 9.9 0.55", "O 123 (GaZn3) 2.75 1.05 -1.57 -1.49 -1.70 0.74", "O 90 (Ga2Zn) 2.77 4.76 5.05 4.81 5.15 0.36", "O 122 (GaZn2) 2.97 4.96 5.34 4.90 5.55 0.51", "Ga 28 (4 O) 3.00 -17.8 -24.0 -23.9 -24.9 0.74", "O 146 (GaZn2) 3.13 4.70 4.39 4.11 4.53 0.71", "O 104 (Ga2Zn2) 3.14 3.59 -3.58 -3.45 -3.69 0.75", "O 85 (Ga2Zn) 3.24 4.81 4.34 4.12 4.50 0.29", "O 103 (GaZn3) 3.26 3.23 3.03 2.91 3.08 0.91", "Zn 58 (4 O, was 5 O) 3.42 20.1 25.6 26.2 26.1 0.42", "O 125 (GaZn3) 3.43 3.78 3.19 2.96 3.33 0.19", "Zn 61 (4 O) 3.44 22.7 20.9 21.2 21.3 0.48", "Ga 14 (4 O) 3.54 15.8 16.5 16.6 17.1 0.62", "O 91 (Ga2Zn2) 3.63 -3.59 -3.39 -3.19 -3.55 0.39", "Ga 21 (4 O) 3.68 -9.3 -11.2 -11.3 -11.6 0.32", "Zn 50 (5 O, was 6 O) 3.68 -28.1 -31.2 -31.7 -32.1 0.43", "O 126 (Ga2Zn) 3.81 5.53 5.61 5.27 5.77 0.38", "O 113 (GaZn3) 3.88 -3.37 -3.51 -3.33 -3.67 0.41", "Ga 34 (4 O) 3.95 15.8 16.2 16.3 16.7 0.46"]}, "run_times": ["r²SCAN ground state, with core levels and field gradients, in VASP, 2 runs (162 to 163 atoms): 529 to 818 s each on 16 vCPUs (AMD EPYC).", "LAK ground state, with core levels and field gradients, in VASP (163 atoms): 558 s on 16 vCPUs (AMD EPYC).", "HSE06 ground state, with core levels and field gradients, in VASP (163 atoms): 2,490 s on 16 vCPUs (AMD EPYC)."]}